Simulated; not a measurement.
{"formula": "Sb8S3", "space_group": "R-3m", "property": "Mössbauer parameters", "of": {"nucleus": "121Sb"}, "method": {"name": "r²SCAN+rVV10", "program": "dft", "known_error": "These runs use's own PAW data, which differ from the ground state's."}, "notes": ["The parameters are for atoms at rest. Velocities are for the γ ray of 37.13 keV. The coupling is eQVzz, for the ground level's tabulated quadrupole moment Q of −543 mb (Stone, IAEA, INDC(NDS)-0833, 2021). A site's number counts its element's sites in the structure's order.", "Spin–orbit coupling is left out, which can move the gradients at and beside Sb. In our tests it moved some heavy elements' by next to nothing, and Bi's in Bi₂Se₃ by over half."], "caution": "Some of these results are doubtful; see the notes after them.", "structure": {"cell": {"a": 4.148, "c": 61.63}, "sites": [["Sb", "6c", 0, 0, 0.0873], ["Sb", "6c", 0, 0, 0.1795], ["Sb", "6c", 0, 0, 0.36], ["Sb", "6c", 0, 0, 0.4463], ["S", "3a", 0, 0, 0], ["S", "6c", 0, 0, 0.2854]], "relaxed_in": "r²SCAN+rVV10", "starting_structure": "a calculated one from the Alexandria database"}, "values": {"sites": {"Sb1": {"isomer_shift_mm_per_s": -3.35, "quadrupole_coupling_mm_per_s": 1.9, "Vzz_1e21_V_per_m2": -4.33, "asymmetry": 0, "Vzz_axis": "along c"}, "Sb2": {"isomer_shift_mm_per_s": -2.6, "quadrupole_coupling_mm_per_s": 1.8, "Vzz_1e21_V_per_m2": -4.1, "asymmetry": 0, "Vzz_axis": "along c"}, "Sb3": {"isomer_shift_mm_per_s": -7.66, "quadrupole_coupling_mm_per_s": 3.2, "Vzz_1e21_V_per_m2": -7.29, "asymmetry": 0, "Vzz_axis": "along c"}, "Sb4": {"isomer_shift_mm_per_s": -2.23, "quadrupole_coupling_mm_per_s": 1.41, "Vzz_1e21_V_per_m2": -3.21, "asymmetry": 0, "Vzz_axis": "along c"}}, "mean_isomer_shift_mm_per_s": -3.96}, "ground_state": {"method": "r²SCAN+rVV10", "program": "dft", "energy_above_hull_meV_per_atom": 59, "magnetic_order": "none"}, "notes_on_the_results": {"notes": ["At Sb3, a coarser mesh of k-points changes the quadrupole coupling by 0.16 mm/s.", "By Löwdin's projections in the DFT code, Sb1's valence shell holds 1.82 s and 3.06 p electrons, of which the p orbital along the axis of Vzz holds 1.08 electrons, and the two across it 0.99 each on average; Sb2's valence shell holds 1.78 s and 3.17 p electrons, of which the p orbital along the axis of Vzz holds 1.11 electrons, and the two across it 1.03 each on average; Sb3's valence shell holds 1.94 s and 2.38 p electrons, of which the p orbital along the axis of Vzz holds 0.84 electrons, and the two across it 0.77 each on average. These counts move charge from anions to cations, so they compare only between sites with like neighbours, and to about 0.03 electron. In our tests an imbalance of under 0.2 electron followed the gradient poorly. In a few test crystals an s electron was worth about −19 mm/s of shift, and a p electron +1.", "The isomer shift is against InSb, from the density at the nucleus by a straight line that is fitted to the measured shifts of 16 sites. How well it ranks similar crystals hasn't been tested.", "The remaining notes are on the crystal's structure and ground state.", "The ground state's bands, in r²SCAN+rVV10, touch or overlap only slightly, and that functional can close a real gap."]}, "run_times": {"this_property": ["r²SCAN+rVV10 single point with electric field gradients (11 atoms, 675 k-points): 37 s on 4 vCPUs (Intel Xeon).", "r²SCAN+rVV10 single point with electric field gradients on a coarser k-mesh as a check (11 atoms, 361 k-points): 19 s on 4 vCPUs (Intel Xeon).", "r²SCAN+rVV10 single point (11 atoms, 169 k-points): 30 s on 4 vCPUs (AMD EPYC).", "Together these used 5.7 vCPU-minutes."]}}